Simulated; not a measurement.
{"formula": "TiNiIrPt", "space_group": "Pmmm", "property": "surface energy and work function", "of": {"face": "(0 0 1)", "terminations": ["NiPt, with TiIr at 1.96 Å beneath it as cut", "TiIr, with NiPt at 1.96 Å beneath it as cut"]}, "method": {"name": "r²SCAN on a slab", "program": "dft", "known_error": "In our r²SCAN tests on four faces of Fe and Ni, work functions were 0.25 to 1.0 eV too low, and Fe's mean surface energy matched measurement; other magnets' are untested."}, "notes": ["The slab was started in the crystal's magnetic order, and no other was tried at the face.", "The surface stress is rough: in our test on one face of a metal, it went from 0.8 to 1.9 N/m with the mesh and the thickness.", "The moments are sizes, for each element's outermost atoms, however deep those lie. Each is within a sphere whose radius is about 0.4 of its atom's shortest bond, so a change in that bond at the face changes the value by that alone.", "The cut breaks 14.4 Ir–Pt (2.73 Å), 14.4 Ni–Ir (2.68 Å), 14.4 Ti–Ni (2.73 Å) and 14.4 Ti–Pt (2.68 Å) bonds per nm², for the two new faces together.", "The slab's two sides differ, so its energy and stress are their means, and any pair of numbers is in the order of the terminations.", "The slab is bare and stoichiometric. A learned potential (PET-OMat) chose its cut and starting positions, from which r²SCAN relaxed it, with its middle held. A reconstruction may have been missed, and no other thickness was tried.", "The values leave out spin–orbit coupling.", "The remaining notes are on the crystal's structure and ground state.", "r²SCAN can give a metal moments that are too large, or that the real one lacks, and can choose the wrong order."], "values": {"mean_surface_energy_J_per_m2": 2.79, "work_function_eV": [4.61, 5.06], "mean_tensile_surface_stress_averaged_over_directions_N_per_m": 2.1, "outer_atoms_move_out_from_slab_middle_A": [{"Ni": -0.17, "Pt": -0.08}, {"Ti": -0.02, "Ir": -0.05}], "moment_within_spheres_of_topmost_atoms_μB": [{"Ni": 0.49}, {"Ni": 0.46}], "their_moment_within_spheres_in_the_crystal_μB": [{"Ni": 0.59}, {"Ni": 0.59}]}, "structure": {"cell": {"a": 3.657, "b": 3.805, "c": 3.929}, "sites": [["Ti", "1a", 0, 0, 0], ["Ni", "1g", 0, 0.5, 0.5], ["Ir", "1f", 0.5, 0.5, 0], ["Pt", "1d", 0.5, 0, 0.5]], "relaxed_in": "r²SCAN", "starting_structure": "a calculated one from the Alexandria database", "slab": {"atoms": 12, "thickness_A": 11.8, "surface_cell": {"a": 3.66, "b": 3.8, "gamma": 90.0}}}, "ground_state": {"method": "r²SCAN", "program": "dft", "energy_above_hull_meV_per_atom": 2, "magnetic_order": "ferromagnetic"}, "notes_on_the_results": {"notes": ["Another cut of this face gives 2.83 J/m²."]}, "run_times": {"this_property": ["The learned potential PET-OMat, first guess at the structure, which DFT may not use (4 atoms): 7 s on 4 vCPUs (AMD EPYC).", "The learned potential PET-OMat, screening and relaxations of candidate slabs, 3 runs (at most 96 atoms): from 20 s (1 face) to 63 s (12 faces) on 16 vCPUs (AMD EPYC), summing to 1.9 min.", "r²SCAN relaxation in a fixed cell, 4 runs (spin-polarised, cell with vacuum): from 29 s (12 atoms, 100 k-points, 4 steps) to 2.0 min (20 atoms, 49 k-points, 5 steps) on 16 vCPUs, summing to 6.3 min.", "r²SCAN single point, 8 runs (spin-polarised): from 16 s (8 atoms, 2,057 k-points) to 3.3 min (24 atoms, 121 k-points, cell with vacuum) on 16 vCPUs, summing to 8.5 min.", "Together these used 4.5 vCPU-hours.", "These runs were for 4 cuts of its faces together."]}}